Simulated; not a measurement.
{"formula": "Nb3C2", "space_group": "Fddd", "property": "relaxed structure and formation energy", "method": {"name": "r²SCAN", "program": "dft", "known_error": "On alloys and other crystals with few anions or none in our tests, it missed measured formation enthalpies by 0.05 eV per atom and volumes by 1.5% on average. Its competing phases and elements may have used one too. Put on one zero, their energies agreed within 0.13 meV per atom in nine of ten, but about one magnetic run in fifty ended in another state."}, "notes": ["A learned potential took the relaxation's first steps, and DFT finished it. No distortion of lower symmetry was looked for, except any that an order of spins or orbitals brings, so the crystal may be unstable against one.", "The hull is built from a list of measured and predicted phases of these elements, in the same method. Most of those were relaxed by a learned potential and then loosely by DFT, which in a few left the potential's cell as it was.", "In our tests the cohesive energies of 22 transition metals missed by 0.4 eV per atom on average, and a compound carries its elements' errors in proportion.", "The states at the Fermi level are averaged over about 0.1 eV.", "A label such as Nb1 counts that element's sites, in the structure's order.", "The formation energy is relative to bcc Nb and graphite."], "caution": "Some of these results are doubtful; see the notes after them.", "values": {"formation_energy_eV_per_atom": -0.631, "energy_above_hull_meV_per_atom": 21, "cohesive_energy_eV_per_atom": 7.54, "band_gap_eV": 0.0, "states_at_fermi_level_per_eV_per_atom": 0.54, "unenhanced_sommerfeld_coefficient_mJ_per_K2_per_mol_of_atoms": 1.27, "density_g_per_cm3": 7.66, "volume_Å3_per_atom": 13.12, "magnetic_order": "none", "dimensions_of_bonding": 3, "is_polar": false, "nearest_neighbours_Å": {"Nb–C": 2.16}, "neighbours": {"Nb1": "4 C (2 at 2.17 and 2 at 2.23 Å) and 12 Nb at 3.05 to 3.19 Å", "Nb2": "4 C at 2.16 to 2.26 Å and 12 Nb at 3.05 to 3.29 Å", "C1": "6 Nb (4 at 2.17 and 2 at 2.26 Å)", "C2": "6 Nb (2 at 2.16, 2 at 2.21 and 2 at 2.23 Å)"}, "lowest_mixture_of_other_formulas": [{"formula": "Nb6C5", "space_group": "P3_112", "share_of_atoms": 0.55, "formation_energy_eV_per_atom": -0.702, "structure_is_by_analogy": true}, {"formula": "Nb2C", "space_group": "Pnma", "share_of_atoms": 0.45, "formation_energy_eV_per_atom": -0.591, "structure_is_from": "the Materials Project"}], "energy_above_that_mixture_meV_per_atom": 21}, "structure": {"origin_choice": 2, "cell": {"a": 6.24, "b": 8.922, "c": 18.857}, "sites": [["Nb", "16e", 0.3701, 0.125, 0.125], ["Nb", "32h", 0.122, 0.3684, 0.2059], ["C", "16g", 0.125, 0.125, 0.0432], ["C", "16g", 0.125, 0.125, 0.374]], "relaxed_in": "r²SCAN", "before_relaxation": {"source": "a calculated one from the Alexandria database", "space_group": "Fddd", "origin_choice": 2, "cell": {"a": 6.278, "b": 8.954, "c": 18.962}, "sites": [["Nb", "16e", 0.369, 0.125, 0.125], ["Nb", "32h", 0.1218, 0.3689, 0.206], ["C", "16g", 0.125, 0.125, 0.043], ["C", "16g", 0.125, 0.125, 0.3743]]}}, "notes_on_the_results": {"notes": ["Through its 4 C, each Nb shares edges with 5 Nb, and corners with 10 Nb (Nb–C–Nb 91 to 180°).", "Learned potentials relaxed some other structures of this formula and put them higher, and DFT didn't calculate them, so one may still be lower. The nearest is in space group P-3m1, and is estimated to lie about 40 meV per atom higher.", "The relaxed crystal is itself among the listed phases, one from Alexandria.", "No lower state came from starting with parallel spins."]}, "run_times": {"relaxation_and_ground_state": ["The learned potential PET-MAD, first guess at the structure, which DFT may not use (20 atoms): 14 s on 4 vCPUs (Intel Xeon).", "r²SCAN single point, 2 runs (20 atoms): 12 s (135 k-points, light settings) and 35 s (48 k-points, spin-polarised) on 4 vCPUs.", "r²SCAN single point, 3 runs (20 atoms): from 8 s (135 k-points, spin-polarised, light settings) to 12 s (324 k-points) on 16 vCPUs (AMD EPYC), summing to 30 s.", "r²SCAN relaxation (20 atoms, 144 k-points, 6 steps): 13 s on 16 vCPUs (AMD EPYC).", "r²SCAN single point with band energies (20 atoms, 189 k-points, bands at 147 k-points): 17 s on 16 vCPUs (AMD EPYC).", "Together these used 20 vCPU-minutes."]}}